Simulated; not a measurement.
{"formula": "SnF4", "space_group": "I4_1/amd", "property": "orbital make-up of the electronic states", "method": {"name": "r²SCAN, with Löwdin's projections of the states", "program": "our DFT code", "known_error": "In our tests on 61 crystals, our DFT code and VASP agreed within 0.05 eV on a centre and 1 point on a share nine times in ten, but another choice of orbitals often changes a share by 10 to 60% of itself, and typically moves a centre by 0.1 eV, or by 0.3 for an early metal's d and 0.7 for a metal's p."}, "notes": ["Our DFT code projects the states on free atoms' orbitals, made orthogonal by Löwdin's method, and our own script averages over energy, so counts and shares are approximate.", "A shell's centre is the mean energy of the middle 80% of its filled states, over all its element's atoms, and its marks are the means around their 10% and 90% points. Its count includes its share of the bonds, so a formally empty shell has one too.", "What a shell has below the lowest energy that is counted, as in the 2s bands of N, O and F, is left out, so its count can be short.", "Energies are from the valence-band top, and states are counted down to −12 eV, or −17 for Sn 5s. A shell may have gaps between its marks, so its centre is a mean and needn't be a level. Weight in a distant band can pull a mark far out, and the centre too.", "The shares of the highest filled and the lowest empty state are means over any states that are degenerate with them. Those within 0.3 eV can differ, since a flatter band nearby can outweigh that state.", "The rest of the states lies in shells that aren't named, such as most elements' outer s, or in no orbital, as between the atoms.", "These states are calculated without spin–orbit coupling, which would split Sn 5p.", "The remaining notes are on the crystal's structure and ground state.", "The gap of a halide in r²SCAN is typically 25 to 35% too narrow, by our tests."], "values": {"filled_shells": {"Sn 5s": {"electrons_per_atom": 0.6, "centre_eV": -5.63, "lower_mark_eV": -6.6, "upper_mark_eV": -4.5}, "Sn 5p": {"electrons_per_atom": 0.7, "centre_eV": -3.3, "lower_mark_eV": -4.2, "upper_mark_eV": -2.2}, "F 2p": {"electrons_per_atom": 5.6, "centre_eV": -1.63, "lower_mark_eV": -4.0, "upper_mark_eV": -0.3}}, "shares_within_0.3_eV_of_the_valence_band_top_percent": {"F 2p": 99, "the rest": 1}, "shares_within_0.3_eV_of_the_conduction_band_bottom_percent": {"Sn 5s": 64, "F 2p": 22, "Sn 5p": 1, "the rest": 13}, "shares_of_the_highest_filled_state_percent": {"F 2p": 99, "the rest": 1}, "shares_of_the_lowest_empty_state_percent": {"Sn 5s": 67, "F 2p": 20, "the rest": 13}}, "structure": {"origin_choice": 2, "cell": {"a": 6.36, "c": 5.83}, "sites": [["Sn", "4a", 0, 0.75, 0.125], ["F", "16h", 0, 0.0574, 0.1915]], "relaxed_in": "r²SCAN", "starting_structure": "a calculated one from the Open Quantum Materials Database"}, "ground_state": {"method": "r²SCAN", "program": "our DFT code", "energy_above_hull_meV_per_atom": 7, "magnetic_order": "none"}, "notes_on_the_results": {"notes": ["The remaining notes are on the crystal's structure and ground state.", "The crystal lies 7 meV per atom above another structure of this formula, a measured one (COD 1528582) in space group I4/mmm."]}, "run_times": {"this_property": ["Our DFT code, r²SCAN single point with density of states (10 atoms, 6×6×6 k-mesh, 13×13×13 k-mesh for the density of states): 9 s on 16 vCPUs (AMD EPYC)."]}}